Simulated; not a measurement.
{"formula": "Ba6PN2F3", "space_group": "C2/m", "property": "band gap under pressure", "method": {"name": "r²SCAN+rVV10, from cells of slightly less and more volume with the shape and atoms relaxed, at 0 K", "program": "dft", "known_error": "In our tests of r²SCAN on nine mostly stiff crystals without moments, the gap's dE/d ln V was on average 1.0 eV from the measured one and its dE/dP 7 meV per GPa, though a soft crystal's error per GPa can be many times that."}, "notes": ["The remaining notes are on the crystal's structure and ground state.", "The gap in r²SCAN+rVV10 is typically 20 to 30% too narrow, by our tests."], "values": {"gap_slope_with_pressure_meV_per_GPa": -37.9, "gap_slope_with_log_volume_eV": 1.6, "least_direct_gap_slope_with_log_volume_eV": 1.29, "hydrostatic_bulk_modulus_GPa": 42.4}, "structure": {"cell": {"a": 7.175, "b": 12.469, "c": 7.025, "beta": 110.8}, "sites": [["Ba", "4i", 0.281, 0, 0.7531], ["Ba", "8j", 0.2325, 0.3162, 0.7658], ["P", "2a", 0, 0, 0], ["N", "4g", 0, 0.3313, 0], ["F", "2d", 0, 0.5, 0.5], ["F", "4h", 0, 0.1622, 0.5]], "relaxed_in": "r²SCAN+rVV10", "starting_structure": "a calculated one from the Alexandria database"}, "ground_state": {"method": "r²SCAN+rVV10", "program": "dft", "energy_above_hull_meV_per_atom": 61, "band_gap_eV": 1.24, "magnetic_order": "none"}, "notes_on_the_results": {"notes": ["With 2% less and more volume (steps of 0.02 in ln V), and the shape and atoms relaxed, the pressure changes by +0.90 and −0.79 GPa, which is a bulk modulus of 42.4 GPa. Each 1% of volume changes a by 0.27%, b by 0.22% and c by 0.45%, and the angles too.", "The r²SCAN+rVV10 gap changes by −35 meV when squeezed and by +29 meV when stretched, so dE/d ln V is 1.60 eV and dE/dP is −37.9 meV per GPa.", "The least direct gap changes by −23 meV when squeezed and by +29 meV when stretched, so its dE/d ln V is 1.29 eV and its dE/dP is −30.4 meV per GPa."]}, "run_times": {"this_property": ["r²SCAN+rVV10 relaxation in a fixed cell, 9 runs (12 atoms, 135 k-points): from 15 s (2 steps) to 21 s (5 steps) on 16 vCPUs (AMD EPYC), summing to 2.6 min.", "r²SCAN+rVV10 single point with band energies (12 atoms, 36 k-points, bands at 46 k-points): 9 s on 16 vCPUs (AMD EPYC).", "r²SCAN+rVV10 single point with band energies, 2 runs (12 atoms, 36 k-points, bands at 26 k-points): 15 s each on 4 vCPUs (AMD EPYC).", "Together these used 47 vCPU-minutes."]}}